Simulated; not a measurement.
{"series": "Single impacts of Ar at 25 eV on amorphous HfO₂ with 6.7 OH per nm², along the normal", "what_changes": "the aim", "about": "These values are gathered from the members' own records, and the series may have further members that aren't given here. A pair of members is compared in the methods that have both. The methods disagree on it if two put it in opposite orders, each by more than any stated margin, and it's otherwise too close to tell if one is within that margin. Signs are counted likewise. A percentage is null where the mean size is within the margin. Agreement between methods doesn't show that they're right.", "quantities": [{"quantity": "the share of its energy that the projectile takes away, in %", "methods_and_checks": ["Each value is from one trajectory of a neutral atom into a slab at rest, by Born–Oppenheimer dynamics in VASP in the functional that is named. It hasn't been checked against measurements. The periodic cells are small, which can change what leaves and the damage. Such cells were tested against much larger ones with Ar, on a learned potential. Where either cell lost an atom off its top, both lost as many in about 70%. The counts of broken bonds differed by 28% of their mean. Bonds are judged by distance."], "members": [{"member": "a point 0.1 Å from the highest Hf atom", "note": "In r²SCAN: The Ar is reflected, and keeps 6.83 eV (27.3% of its energy). Knocked off the top: H₂O. The computing time ran out before the impact was over, so the slab wasn't relaxed. The run in r²SCAN was stopped early, at 319 fs. Its own record lists a doubt.", "r²SCAN": 27.3}, {"member": "point 1 of an evenly scattered sequence", "note": "In r²SCAN: The Ar is reflected, and keeps 10.93 eV (43.7% of its energy). Nothing else leaves within 241 fs. No bond is left broken or new. Its own record lists a doubt.", "r²SCAN": 43.7}]}, {"quantity": "the projectile's greatest depth beneath the host's highest atom, in Å", "methods_and_checks": ["Each value is from one trajectory of a neutral atom into a slab at rest, by Born–Oppenheimer dynamics in VASP in the functional that is named. It hasn't been checked against measurements."], "members": [{"member": "a point 0.1 Å from the highest Hf atom", "note": "The run in r²SCAN was stopped early, at 319 fs. Its own record lists a doubt.", "r²SCAN": 0.01}, {"member": "point 1 of an evenly scattered sequence", "note": "Its own record lists a doubt.", "r²SCAN": 3.13}]}, {"quantity": "the greatest kinetic energy of any of the slab's atoms, in eV", "methods_and_checks": ["Each value is from one trajectory of a neutral atom into a slab at rest, by Born–Oppenheimer dynamics in VASP in the functional that is named. It hasn't been checked against measurements."], "members": [{"member": "a point 0.1 Å from the highest Hf atom", "note": "The run in r²SCAN was stopped early, at 319 fs. Its own record lists a doubt.", "r²SCAN": 7.38}, {"member": "point 1 of an evenly scattered sequence", "note": "Its own record lists a doubt.", "r²SCAN": 3.47}]}, {"quantity": "the potential energy at the step with the greatest force on the projectile, in eV", "methods_and_checks": ["Single points in VASP on structures from one r²SCAN trajectory for each member, counted from the slab at rest and the projectile far away. All the methods share those structures, and what an impact leaves is partly chance, so their agreement doesn't make a jump between members a trend. No such energy has been checked against a measurement."], "members": [{"member": "a point 0.1 Å from the highest Hf atom", "note": "The run in r²SCAN was stopped early, at 319 fs. Its own record lists a doubt.", "r²SCAN": 16.06, "r²SCAN+rVV10": 15.87, "PBEsol": 15.03, "RPBE": 16.77}, {"member": "point 1 of an evenly scattered sequence", "note": "Its own record lists a doubt.", "r²SCAN": 13.31, "r²SCAN+rVV10": 13.06, "PBEsol": 12.51, "RPBE": 14.08}], "agreement": {"margin": 0.2, "all methods": {"on_each_member's_sign": {"agree": 2, "disagree": 0}, "on_each_pair's_order": {"agree": 1, "disagree": 0}}, "r²SCAN+rVV10 against r²SCAN": {"on_each_member's_sign": {"agree": 2, "disagree": 0}, "on_each_pair's_order": {"agree": 1, "disagree": 0}, "mean_difference": -0.22, "mean_absolute_difference_as_percent_of_the_mean_size": 1.5, "mean_absolute_difference_in_changes_between_members_as_percent_of_their_mean_size": 2.2}, "PBEsol against r²SCAN": {"on_each_member's_sign": {"agree": 2, "disagree": 0}, "on_each_pair's_order": {"agree": 1, "disagree": 0}, "mean_difference": -0.915, "mean_absolute_difference_as_percent_of_the_mean_size": 6.2, "mean_absolute_difference_in_changes_between_members_as_percent_of_their_mean_size": 8.4}, "RPBE against r²SCAN": {"on_each_member's_sign": {"agree": 2, "disagree": 0}, "on_each_pair's_order": {"agree": 1, "disagree": 0}, "mean_difference": 0.74, "mean_absolute_difference_as_percent_of_the_mean_size": 5.0, "mean_absolute_difference_in_changes_between_members_as_percent_of_their_mean_size": 2.2}}}]}